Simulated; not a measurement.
{"formula": "CdGe0.25Si0.75As2", "space_group": "I-42d", "property": "random alloy", "of": {"alloy": "CdGe1-xSixAs2", "x": 0.75}, "method": {"name": "r²SCAN+rVV10 on a special quasirandom cell of 96 atoms, at 0 K and without the entropy of mixing; the gap is HSE06's without spin–orbit coupling, self-consistent on one k-point, plus what a dense mesh adds in the end members, and with degenerate band edges averaged", "program": "The DFT code, and icet 4.0 for the arrangement", "known_error": "In our tests on 14 alloys of tetrahedral semiconductors, the gap (with spin–orbit coupling, where that was calculated) was on average 0.2 eV narrower than the measured one (mostly at low temperature); outside the nitrides the bowing was on average 0.1 eV off, and usually too small; and six alloys' interaction parameters lay on average 0.03 eV from those fitted to phase diagrams, usually above."}, "notes": ["The distances are means over each shared site's 4 nearest atoms."], "values": {"band_gap_eV": 1.23, "band_gap_with_spin_orbit_eV": null, "gap_type": "direct", "valence_top_at": "Γ", "conduction_bottom_at": "Γ", "bowing_at_this_x_eV": 0.18, "end_members_gaps_in_this_structure_eV": {"CdGeAs2": 0.52, "CdSiAs2": 1.51}, "mixing_energy_meV_per_atom": 0.6, "interaction_parameter_eV_per_shared_site": 0.013, "formation_energy_eV_per_atom": -0.174, "density_g_per_cm3": 5.22, "volume_Å3_per_atom": 23.98, "volume_above_vegards_law_percent": 0.0, "mean_nearest_neighbour_distances_Å": {"Ge–As": 2.43, "Si–As": 2.36}}, "structure": {"cell": {"a": 5.913, "c": 10.973}, "sites": [["Cd", "4a", 0, 0, 0], [{"Ge": 0.25, "Si": 0.75}, "4b", 0, 0, 0.5], ["As", "8d", 0.2871, 0.25, 0.125]], "relaxed_in": "r²SCAN+rVV10", "starting_structure": "one between the relaxed CdGeAs2 and CdSiAs2, both begun in the structure of CdGeAs2, which is a calculated one from the Materials Project"}, "ground_state": {"method": "r²SCAN+rVV10", "program": "dft", "energy_above_hull_meV_per_atom": 1}, "notes_on_the_results": {"notes": ["The gap with spin–orbit coupling has no value, since an end member's gap in r²SCAN+rVV10 is too narrow for the coupling's change to be told. Taken as it stands, the coupling's change of −0.04 eV would give 1.19 eV.", "The structure is the supercell's average, in CdGeAs2's symmetry, and the atoms lie up to 0.08 Å from its sites. A learned potential took the relaxation's first steps, and DFT finished it.", "The formation energy is relative to hcp Cd, diamond Si, diamond Ge and grey As."]}, "run_times": {"this_property": ["r²SCAN+rVV10 single point, 5 runs (8 atoms): from 4 s (75 k-points, light settings) to 9 s (256 k-points) on 4 vCPUs (AMD EPYC), summing to 35 s.", "r²SCAN+rVV10 relaxation (8 atoms, 200 k-points, 5 steps): 9 s on 16 vCPUs (AMD EPYC).", "r²SCAN+rVV10 single point with band energies, 3 runs (8 atoms, 147 k-points): from 8 s (bands at 3 k-points) to 13 s (bands at 70 k-points) on 4 vCPUs (AMD EPYC), summing to 30 s.", "The learned potential PET-MAD, first guess at the structure, which DFT may not use (8 atoms): 17 s on 4 vCPUs (AMD EPYC).", "r²SCAN+rVV10 single point, 4 runs (8 atoms): from 10 s (75 k-points, spin-polarised) to 14 s (96 k-points) on 4 vCPUs (AMD EPYC), summing to 49 s.", "r²SCAN+rVV10 relaxation (8 atoms, 75 k-points, 5 steps): 12 s on 4 vCPUs (AMD EPYC).", "r²SCAN+rVV10 relaxation (96 atoms, 2×2×2 k-mesh, 4 steps): 2.3 min on 16 vCPUs (AMD EPYC).", "r²SCAN+rVV10 single point with band energies, 4 runs (8 atoms): from 8 s (12 k-points, bands at 4 k-points) to 14 s (75 k-points, bands at 38 k-points) on 4 vCPUs (AMD EPYC), summing to 42 s.", "r²SCAN+rVV10 single point with band energies (96 atoms, 1 k-point, bands at 1 k-point): 34 s on 16 vCPUs (AMD EPYC).", "The learned potential PET-MAD, relaxations of the shaken end members, with the choice of their supercell (96 atoms): 53 s on 4 vCPUs (AMD EPYC).", "HSE06 single point with band energies, 4 runs (8 atoms, bands at 4 k-points): from 17 s (12 k-points) to 27 s (75 k-points) on 16 vCPUs (AMD EPYC), summing to 94 s.", "icet and the learned potential PET-MAD, search for a special quasirandom structure, and its relaxation to start DFT from (96 atoms): 65 s on 4 vCPUs (AMD EPYC).", "r²SCAN+rVV10+SOC single point with band energies, 2 runs (8 atoms, 12 k-points, bands at 4 k-points): 23 to 24 s each on 4 vCPUs (AMD EPYC).", "HSE06 single point with unfolded bands (96 atoms, 1 k-point, bands at 1 k-point): 18 min on 32 vCPUs (AMD EPYC).", "Together these used 11 vCPU-hours.", "Its runs, timed or not, include those on its pure end members."]}}